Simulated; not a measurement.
{"title": "H₂O breaking the last Si–O back bond of (*O)SiF₃, on amorphous SiO₂ with 4.1 F per nm² (after 2 HF), at site 1", "sort": "cleavage of the last back bond", "process": "chemical etching, by neutral molecules or atoms in a vacuum, with no ions, light or solvent", "equation": "(*O)SiF₃ + H₂O(g) → *OH + SiF₃(OH)(g)", "notation": "A star marks an atom that is bound to the rest of the solid, a dot a dangling bond, and (g) one molecule or atom in the gas.", "surface": "amorphous SiO₂ with 4.1 F per nm². The surface had already been through (*O)₃SiF + HF(g) → (*O)₂SiF₂ + *OH. Then came (*O)₂SiF₂ + HF(g) → (*O)SiF₃ + *OH. Each earlier step gave the lowest such product that a search found, whatever its barrier. The values are those of this slab's site 1 alone, and a glass's other sites can differ widely, even with the same formula.", "molecules": ["H₂O, water"], "series": [{"series": "A molecule breaks one of a surface atom's bonds (the proton's relay: none; the surface: amorphous SiO₂ with 4.1 F per nm²; the site: 1; the bond: to *O (a back bond); the atom's end groups: F₃; the atom's bonds to the solid: 1; the earlier steps: 2 × HF)", "what_changes": "the etchant", "here": "H₂O"}, {"series": "A molecule breaks one of a surface atom's bonds (the etchant: H₂O; the proton's relay: none; the atom's end groups: F₃; the atom's bonds to the solid: 1; the earlier steps: 2 × HF; the kind of bond: one to the solid)", "what_changes": "the surface and its site", "here": "amorphous SiO₂ with 4.1 F per nm²; site 1; (*O)SiF₃; bond to *O (a back bond)"}, {"series": "A molecule breaks one of a surface atom's bonds (the etchant: H₂O; the proton's relay: none; the surface: amorphous SiO₂ with 4.1 F per nm²; the site: 1; the atom's end groups at first: F; the kind of bond: one to the solid; the earlier steps' gas: HF)", "what_changes": "the number of earlier steps on that atom", "here": "2, (*O)SiF₃, bond to *O (a back bond)"}], "method": {"slab": "The slab was cut from a glass that the learned potential PET-MAD-S 1.6 quenched from the melt, and that r²SCAN+rVV10 relaxed to zero stress. Its lower part is held, and the cut bonds there are capped with H or OH. That potential chose which silanols to condense, and annealed the top, and r²SCAN+rVV10 then chose among several forms. F took the place of every silanol's OH, and one Si bears two. For this record DFT relaxed all but the 34 held atoms of the slab's 99 (Si₂₉H₈O₅₄F₈), in a periodic cell of 12.05 by 12.04 Å at 91° (1.45 nm²) that is 25 Å high. The cell's sides and the held atoms' places were set beforehand, with our DFT code, another plane-wave PAW code.", "dft": "Plane-wave PAW DFT in VASP 6.6.1, with a cutoff of 500 eV, the Γ point alone, Gaussian smearing of 0.01 eV and a dipole correction. Each gas is one molecule in a box, at the same cutoff. The PAW datasets are VASP's F_GW_new, H_GW, O_GW_new and Si, whose projectors are applied in real space on slabs. Structures were converged on r²SCAN+rVV10's own forces, to 0.03 eV/Å unless a doubt says otherwise, by our optimiser, in which a learned potential only chooses the next point. Each energy is then a single point from a fresh start, with its total moment held at a whole number. Where a closed shell on a slab had orbitals that polarise easily, or a narrow gap, a start with opposed moments was tried too, and a triplet if that won, if the gap was narrow or, in r²SCAN+rVV10, if one atom had filled and empty levels close together. A molecule with a small gap was tried at other total moments. Other methods began from r²SCAN+rVV10's moments, and on a slab kept an open shell's total. The lowest state is given, and that search can miss a lower one. The values in HSE06-D3(BJ), rev-vdW-DF2 and RPBE are such single points on r²SCAN+rVV10's structures, and not those methods' own minima or saddles. RPBE has no dispersion term, so can put a state that dispersion binds, as it does a large adsorbed molecule, far too high. Short launches in RPBE start each run, seed its spins, and print the charges of r²SCAN+rVV10's orbitals, which they then hold still. Their energies and forces, of which VASP can warn, aren't used. HSE06's exact exchange is on VASP's coarser grid (PRECFOCK = Fast), which by an estimate puts about 1% of such cases off by 0.02 to 0.05 eV, or over 10% of a small value.", "search": "Paths were searched with the potential PET-MAD (PET-MAD-S 1.6, learned from r²SCAN without spin), with D3(BJ) added. From 1 choice of reacting atoms it relaxed 102 poses with the bonds half made, tried to climb from 8 of them to saddles, and drove the bonds from 10 other starts, and found 13 paths, repeats included. 3 of the lowest paths were then tried in DFT. The record gives one that runs downhill from the gas if there is one, and otherwise the lowest, preferring those without side reactions. Each saddle has a negative curvature in DFT, and was followed down on both sides. A lower path, or another reaction altogether, may exist. Any barrier between the gas and the path's start wasn't searched for in DFT. Beside those counts, a second search from 26 new starts, with another learned potential, offered DFT one further path. The lowest product was also sought by a second search, from new starts.", "clusters": "A value “on a cluster” is the slab's in HSE06-D3(BJ), plus the named method's less HSE06-D3(BJ)'s on H5F3O2Si2, which is cut from each structure around the reacting atoms, with H on its 3 cut bonds. A gas is its own cluster. Those runs are PySCF's, all-electron and scalar-relativistic (X2C), with density fitting and no counterpoise correction. The functionals are in x2c-TZVPPall with added diffuse functions, and the VV10 and rVV10 terms are evaluated on densities that were converged without them. CCSD(T) is on restricted Hartree–Fock orbitals in x2c-TZVPPall, with a frozen core, and without the empty natural orbitals that MP2 and HSE06 hardly fill. MP2 adds those orbitals and the step to x2c-QZVPPall with diffuse functions, without extrapolating. Whatever the cluster leaves out, such as most of a molecule's binding by dispersion, stays the hybrid's. As a test of the cut, the change from r²SCAN+rVV10 to HSE06-D3(BJ) in the barrier differs by 0.00 eV between cluster and slab, or 0% of that value. In six steps of deposition, ωB97M-V's values on a cluster lay a mean 0.07 eV (6%) from its values on the whole slab in our DFT code, mostly binding more, and 0.19 eV (25%) for one adsorption.", "zero_point_terms": "They are harmonic, from the vibrations of 9 atoms at and around the reacting bonds, with all the others held. DFT's are from central differences of 0.03 Å, which soften the turning of an X–H, so that a free H₂'s or HF's reads up to about 200i cm⁻¹. "}, "known_errors": ["Where 17 saddles from the same search were set against experiments, mostly for small molecules on silicon and metals, r²SCAN+rVV10's energy from the gas was off by 0.38 eV on average (70% of their mean size), and too low in 16. Against seven measured activation energies of eliminations from silanes, halodisilanes and germanes in the gas, r²SCAN+rVV10 with zero-point terms was off by 0.18 eV on average (8%), and missed our mark on the changes between like reactions (0.28 eV off, or about 100% of their mean size). On those molecules ωB97M-V (7%) and CCSD(T) (5%) met our marks. The highest step of one atom's removal didn't predict the measured activation energies of eight whole etches of Si and SiO₂, and missed our mark. Three of those, all by halogens or their atoms, had a stage for which no path to a stable product was found, and the other five were off by 0.8 eV on average (about 80%). These checks, and any counts of repeated searches, are from calculations in our DFT code, another code. The quickest 26 of 28 steps that were searched afresh in both codes had the same sort of outcome, though in one a search found only a part of the path. Their r²SCAN+rVV10 barriers and other energies differed by a mean 0.018 eV (under 2%), and by at most 0.05 eV but for two reaction energies (0.13 and 0.28 eV), whose searches probably found different products. The other 2 weren't compared.", "In a random 44 steps with a whole barrier, a harder search from another seed moved that by a mean 0.04 eV (3%), and lowered no highest saddle by over 0.05 eV, but in two it found only a barrier 0.3 or 0.5 eV (5 or 48%) higher. Of eight with a partial or stray path, it lowered one by 1.05 eV (75% of those barriers' mean). Of 11 with no barrier, it gave a saddle in one. ", "Energies are electronic ones, extrapolated to no smearing, with no zero-point, thermal or entropy terms and no spin–orbit coupling. They hold for this slab and coverage, and the slab's size wasn't varied for this case.", "A surface that earlier steps prepared may not be in its lowest form. "], "reacting_bonds": {"mechanism_searched": "The reacting Si atom gains OH, and the O atom from which it parts gains H.", "site_and_mechanism": "directly", "bonds_to_form": ["Si74–O100", "O63–H101"], "bonds_to_break": ["O100–H101", "Si74–O63"]}, "outcome": "One saddle was found on the path.", "values": [{"quantity": "barrier", "definition": "The energy of the saddle less that of the adsorbed complex. The path itself starts 0.18 eV above the latter, and no barrier between those two was calculated.", "eV": {"r²SCAN+rVV10": 1.14, "CCSD(T) on a cluster": 1.41, "HSE06-D3(BJ)": 1.25, "rev-vdW-DF2": 1.13, "RPBE": 1.58, "ωB97M-V on a cluster": 1.28}, "agreement": "The slab's 3 methods with dispersion span 0.12 eV, or 11% of r²SCAN+rVV10's value.", "zero_point_term_to_add_eV": {"r²SCAN+rVV10": -0.09}}, {"quantity": "saddle's energy from the gas", "definition": "The energy of the saddle less that of the reactants apart. It's negative where the saddle lies below the gas's level.", "eV": {"r²SCAN+rVV10": 0.55, "CCSD(T) on a cluster": 0.86, "HSE06-D3(BJ)": 0.69, "rev-vdW-DF2": 0.56, "RPBE": 1.2, "ωB97M-V on a cluster": 0.73}, "agreement": "The slab's 3 methods with dispersion agree on the sign, and span 0.14 eV, or 25% of r²SCAN+rVV10's value. RPBE, without dispersion, has the same sign as r²SCAN+rVV10.", "zero_point_term_to_add_eV": {"r²SCAN+rVV10": 0.01}}, {"quantity": "reverse barrier", "definition": "The energy of the saddle less that of the path's end.", "eV": {"r²SCAN+rVV10": 0.84, "CCSD(T) on a cluster": 1.07, "HSE06-D3(BJ)": 0.93, "rev-vdW-DF2": 0.81, "RPBE": 1.14, "ωB97M-V on a cluster": 1.0}, "agreement": "The slab's 3 methods with dispersion span 0.12 eV, or 14% of r²SCAN+rVV10's value.", "zero_point_term_to_add_eV": {"r²SCAN+rVV10": -0.09}}, {"quantity": "adsorption energy", "definition": "The energy of the adsorbed complex less that of the reactants apart. It's negative where the gas binds, before it reacts. Only places near the reacting sites were searched.", "eV": {"r²SCAN+rVV10": -0.59, "CCSD(T) on a cluster": -0.55, "HSE06-D3(BJ)": -0.56, "rev-vdW-DF2": -0.57, "RPBE": -0.37, "ωB97M-V on a cluster": -0.55}, "agreement": "The slab's 3 methods with dispersion agree on the sign, and span 0.03 eV, or 5% of r²SCAN+rVV10's value. RPBE, without dispersion, has the same sign as r²SCAN+rVV10.", "zero_point_term_to_add_eV": {"r²SCAN+rVV10": 0.09}}, {"quantity": "reaction energy", "definition": "The energy of the products apart less that of the reactants apart. It's negative where the step releases energy. The surface after was relaxed from this path's end, and may not be in its lowest form.", "eV": {"r²SCAN+rVV10": 0.31, "CCSD(T) on a cluster": 0.38, "HSE06-D3(BJ)": 0.34, "rev-vdW-DF2": 0.22, "RPBE": -0.26, "ωB97M-V on a cluster": 0.34}, "agreement": "The slab's 3 methods with dispersion agree on the sign, and span 0.12 eV, or 39% of r²SCAN+rVV10's value. RPBE, without dispersion, has the opposite sign to r²SCAN+rVV10.", "zero_point_term_to_add_eV": {"r²SCAN+rVV10": 0.03}}, {"quantity": "reaction energy before anything leaves", "definition": "The energy of the path's end less that of the reactants apart.", "eV": {"r²SCAN+rVV10": -0.29, "CCSD(T) on a cluster": -0.21, "HSE06-D3(BJ)": -0.24, "rev-vdW-DF2": -0.24, "RPBE": 0.06, "ωB97M-V on a cluster": -0.27}, "agreement": "The slab's 3 methods with dispersion agree on the sign, and span 0.05 eV, or 17% of r²SCAN+rVV10's value. RPBE, without dispersion, has the opposite sign to r²SCAN+rVV10.", "zero_point_term_to_add_eV": {"r²SCAN+rVV10": 0.1}}, {"quantity": "desorption energy of what leaves", "definition": "The energy of the products apart less that of the path's end. It includes the surface's relaxation afterwards, and no barrier to it was searched for.", "eV": {"r²SCAN+rVV10": 0.6, "CCSD(T) on a cluster": 0.58, "HSE06-D3(BJ)": 0.58, "rev-vdW-DF2": 0.47, "RPBE": -0.32, "ωB97M-V on a cluster": 0.61}, "agreement": "The slab's 3 methods with dispersion agree on the sign, and span 0.13 eV, or 22% of r²SCAN+rVV10's value. RPBE, without dispersion, has the opposite sign to r²SCAN+rVV10.", "zero_point_term_to_add_eV": {"r²SCAN+rVV10": -0.07}}], "rate_constants": {"about": "log₁₀ of rates in s⁻¹ over one saddle at one site, by harmonic transition-state theory. Each takes its method's energies, and r²SCAN+rVV10's quantum vibrations of the atoms that the zero-point terms cover, with those under 50 cm⁻¹ raised to that. The spread is that of the methods with dispersion. It isn't the whole error, since tunnelling, other paths, anharmonic motion and the other atoms' entropy are left out. None is given where a barrier is too low for the theory, or from a molecule that the method binds by under 3kT. They haven't been checked against measurements, and aren't rates of growth or etching.", "tables": [{"of": "From the gas over the saddle. It's for a free site and an ideal gas at 1 Torr, and holds while adsorbed molecules mostly desorb again. None is given where they would mostly fill the site.", "rates": [{"celsius": 25, "log10_per_second": {"r²SCAN+rVV10": -7.2, "CCSD(T) on a cluster": -12.5, "HSE06-D3(BJ)": -9.5, "rev-vdW-DF2": -7.4, "RPBE": -18.3, "ωB97M-V on a cluster": -10.2}, "spread_in_decades": 5.3}, {"celsius": 250, "log10_per_second": {"r²SCAN+rVV10": -3.4, "CCSD(T) on a cluster": -6.4, "HSE06-D3(BJ)": -4.7, "rev-vdW-DF2": -3.5, "RPBE": -9.7, "ωB97M-V on a cluster": -5.1}, "spread_in_decades": 3.0}, {"celsius": 600, "log10_per_second": {"r²SCAN+rVV10": -1.3, "CCSD(T) on a cluster": -3.1, "HSE06-D3(BJ)": -2.1, "rev-vdW-DF2": -1.4, "RPBE": -5.1, "ωB97M-V on a cluster": -2.3}, "spread_in_decades": 1.8}]}, {"of": "From the adsorbed complex over the saddle. The molecule can desorb instead, so this doesn't rank gases by how readily they react.", "rates": [{"celsius": 25, "log10_per_second": {"r²SCAN+rVV10": -5.9, "CCSD(T) on a cluster": -10.5, "HSE06-D3(BJ)": -7.7, "rev-vdW-DF2": -5.8, "RPBE": -13.3, "ωB97M-V on a cluster": -8.3}, "spread_in_decades": 4.7}, {"celsius": 250, "log10_per_second": {"r²SCAN+rVV10": 1.5, "CCSD(T) on a cluster": -1.1, "HSE06-D3(BJ)": 0.5, "rev-vdW-DF2": 1.6, "RPBE": -2.7, "ωB97M-V on a cluster": 0.2}, "spread_in_decades": 2.7}, {"celsius": 600, "log10_per_second": {"r²SCAN+rVV10": 5.5, "CCSD(T) on a cluster": 3.9, "HSE06-D3(BJ)": 4.9, "rev-vdW-DF2": 5.5, "RPBE": 2.9, "ωB97M-V on a cluster": 4.6}, "spread_in_decades": 1.6}]}, {"of": "Backwards from the path's end over the saddle. The molecule can desorb instead, so this doesn't rank gases by how readily they react.", "rates": [{"celsius": 25, "log10_per_second": {"r²SCAN+rVV10": -0.5, "CCSD(T) on a cluster": -4.3, "HSE06-D3(BJ)": -2.0, "rev-vdW-DF2": 0.1, "RPBE": null, "ωB97M-V on a cluster": -3.2}, "spread_in_decades": 4.4}, {"celsius": 250, "log10_per_second": {"r²SCAN+rVV10": 5.0, "CCSD(T) on a cluster": 2.8, "HSE06-D3(BJ)": 4.1, "rev-vdW-DF2": 5.3, "RPBE": null, "ωB97M-V on a cluster": 3.4}, "spread_in_decades": 2.5}, {"celsius": 600, "log10_per_second": {"r²SCAN+rVV10": 7.9, "CCSD(T) on a cluster": 6.6, "HSE06-D3(BJ)": 7.4, "rev-vdW-DF2": 8.1, "RPBE": null, "ωB97M-V on a cluster": 7.0}, "spread_in_decades": 1.5}]}]}, "notes": ["A separate search over sites and conformers found no product of this equation alone that lies more than 0.05 eV below this path's."], "states": {"about": "All of these are r²SCAN+rVV10's, unless a key names another method. An atom's number is its place in the cell, and a bonded neighbour is any atom within about 1.3 times the sum of the covalent radii, which at a saddle can be a mere contact. Energies count from the surface before the step, with any arriving gas far away. An imaginary wavenumber is from DFT's curvature along a direction that the optimiser's model gave, so its size is roughly a lower limit. Stiff vibrations are the harmonic ones above 1300 cm⁻¹, of the atoms around the reacting bonds alone. A slab's gap and edges are those of the whole thin slab at its k-points, surface states and underside included, so they aren't the material's own. Where a molecule has no bound empty level, its LUMO is a state of its box. The dipole is the whole cell's, and is positive where its positive end is on top. Bader's charges are from VASP's smooth valence density, in basins that critic2 found, and in tests lay up to 0.23 e from those of our DFT code (about 6% of Si's, and 10% of H's). ", "in_order": [{"state": "the surface before the step", "is": "a minimum", "lengths_Å": {"Si74–O63": 1.6}, "bonded_neighbours_Å": {"O63": "Si74 1.60, Si48 1.61", "Si74": "F98 1.56, F96 1.57, F94 1.57, O63 1.60"}, "bader_charges_e": {"O63": -1.62, "Si74": 3.29}, "gap_eV": {"r²SCAN+rVV10": 6.56, "HSE06-D3(BJ)": 7.71}, "band_edges_from_the_vacuum_eV": {"r²SCAN+rVV10": {"highest_filled": -8.7, "lowest_empty": -2.14}, "HSE06-D3(BJ)": {"highest_filled": -9.67, "lowest_empty": -1.96}}, "dipole_e_Å": -0.75, "angles_deg": {"Si74–O63–Si48": 145}}, {"state": "the arriving gas", "is": "a molecule of H₂O", "lengths_Å": {"O100–H101": 0.96}, "stiff_vibrations_per_cm": [1629, 3778, 3882], "bonded_neighbours_Å": {"O100": "H101 0.96, H102 0.96", "H101": "O100 0.96"}, "bader_charges_e": {"O100": -1.25, "H101": 0.62}, "homo_lumo_gap_eV": {"r²SCAN+rVV10": 7.19, "HSE06-D3(BJ)": 7.95}}, {"state": "the adsorbed complex", "is": "a minimum off the path, the lowest that was found with the gas whole, which may lie at another site", "energy_eV": -0.59, "lengths_Å": {"O100–H101": 0.97, "O100–H97": 1.62, "H101–F93": 1.99}, "stiff_vibrations_per_cm": [1650, 3730, 3801], "bonded_neighbours_Å": {"F93": "Si72 1.59", "H97": "O78 1.00", "O100": "H101 0.97, H102 0.97", "H101": "O100 0.97"}, "bader_charges_e": {"F93": -0.84, "H97": 0.72, "O100": -1.27, "H101": 0.66, "sum over the atoms from the gas": 0.05}, "gap_eV": {"r²SCAN+rVV10": 6.53, "HSE06-D3(BJ)": 7.68}, "dipole_e_Å": -0.77}, {"state": "the path's start", "is": "a minimum", "energy_eV": -0.4, "lengths_Å": {"Si74–O100": 1.99, "O63–H101": 2.56, "O100–H101": 0.97, "Si74–O63": 1.64}}, {"state": "the saddle", "is": "a saddle", "energy_eV": 0.55, "lengths_Å": {"Si74–O100": 1.74, "O63–H101": 1.22, "O100–H101": 1.21, "Si74–O63": 1.92}, "angles_deg": {"H101–O100–Si74": 82, "O63–Si74–O100": 74, "O100–H101–O63": 130, "Si74–O63–H101": 74}, "imaginary_wavenumber_per_cm": 942, "stiff_vibrations_per_cm": [1343, 1906, 3592], "bonded_neighbours_Å": {"O63": "H101 1.22, Si48 1.62, Si74 1.92", "Si74": "F96 1.58, F98 1.60, F94 1.61, O100 1.74, O63 1.92", "O100": "H102 0.98, H101 1.21, Si74 1.74", "H101": "O100 1.21, O63 1.22"}, "bader_charges_e": {"O63": -1.54, "Si74": 3.28, "O100": -1.41, "H101": 0.66}, "gap_eV": {"r²SCAN+rVV10": 6.51, "HSE06-D3(BJ)": 7.64}, "dipole_e_Å": -0.44}, {"state": "the path's end", "is": "a minimum", "energy_eV": -0.29, "lengths_Å": {"Si74–O100": 1.59, "O63–H101": 0.96, "O100–H101": 2.78, "Si74–O63": 2.84}, "stiff_vibrations_per_cm": [3474, 3746], "bonded_neighbours_Å": {"O63": "H101 0.96, Si48 1.61", "Si74": "F96 1.57, F98 1.58, F94 1.59, O100 1.59", "O100": "H102 0.98, Si74 1.59", "H101": "O63 0.96"}, "bader_charges_e": {"O63": -1.46, "Si74": 3.27, "O100": -1.51, "H101": 0.67}, "gap_eV": {"r²SCAN+rVV10": 6.46, "HSE06-D3(BJ)": 7.61}, "dipole_e_Å": -0.53}, {"state": "the surface after the step", "is": "a minimum", "lengths_Å": {"O63–H101": 0.97}, "stiff_vibrations_per_cm": [3649], "bonded_neighbours_Å": {"O63": "H101 0.97, Si48 1.61", "H101": "O63 0.97"}, "bader_charges_e": {"O63": -1.5, "H101": 0.71}, "gap_eV": {"r²SCAN+rVV10": 6.5, "HSE06-D3(BJ)": 7.6}, "band_edges_from_the_vacuum_eV": {"r²SCAN+rVV10": {"highest_filled": -8.48, "lowest_empty": -1.99}, "HSE06-D3(BJ)": {"highest_filled": -9.44, "lowest_empty": -1.83}}, "dipole_e_Å": -0.59}, {"state": "the leaving gas", "is": "a molecule of SiHOF₃", "lengths_Å": {"Si74–O100": 1.6}, "stiff_vibrations_per_cm": [3871], "bonded_neighbours_Å": {"Si74": "F94 1.56, F98 1.57, F96 1.57, O100 1.60", "O100": "H102 0.96, Si74 1.60"}, "bader_charges_e": {"Si74": 3.28, "O100": -1.44}, "homo_lumo_gap_eV": {"r²SCAN+rVV10": 8.53, "HSE06-D3(BJ)": 9.32}}]}, "structures": {"about": "Positions in Å of the reacting groups and the atoms that hold them, with the vacuum along +z. The minima and saddles are r²SCAN+rVV10's. The slab is periodic in its plane, so two bonded atoms may be printed a cell apart.", "the path's start": "Si48 7.50 2.57 11.98; O63 6.77 3.22 13.23; Si74 5.32 3.47 13.96; F94 4.47 3.95 12.68; F96 5.23 4.86 14.75; F98 4.43 2.18 14.25; O100 6.19 2.87 15.65; H101 7.01 3.37 15.78; H102 6.43 1.92 15.53", "the saddle": "Si48 7.50 2.58 11.95; O63 6.71 3.32 13.15; Si74 4.94 3.03 13.83; F94 4.83 1.83 12.76; F96 4.50 4.46 13.32; F98 3.64 2.60 14.67; O100 5.99 3.05 15.21; H101 6.83 3.18 14.36; H102 6.07 2.17 15.63", "the path's end": "Si48 7.51 2.58 11.97; O63 6.77 3.33 13.18; Si74 4.31 2.83 14.50; F94 4.54 1.89 13.24; F96 4.28 4.34 14.06; F98 2.84 2.52 15.00; O100 5.37 2.58 15.66; H101 7.32 3.59 13.94; H102 5.96 1.81 15.54"}, "notes_on_the_results": {"doubts": ["This is one patch of 1.5 nm² of one glass, whose sites differ from each other and from other patches'. It has strained small rings, and hollows about 5 Å deep. Its highest filled level lies at its back."]}, "run_times": ["search for the lowest product with the learned potential PET-MAD and D3(BJ), 3 runs (97 to 102 atoms): 452 to 794 s each on 16 vCPUs (AMD EPYC).", "relaxations with the learned potential PET-MAD and D3(BJ) (99 atoms): 539 s on 8 vCPUs (AMD EPYC).", "search for the step's paths with the learned potential PET-MAD and D3(BJ) (102 atoms): 3,100 s on 16 vCPUs (AMD EPYC).", "starts for a second search with the learned potential PET-MAD and D3(BJ) (102 atoms): 370 s on 8 vCPUs (AMD EPYC).", "searches for saddles and their ends with a learned potential, and not DFT (102 atoms): 135 s on one shared H100.", "single points on a second search's paths with the learned potential PET-MAD and D3(BJ) (102 atoms): 157 s on 4 vCPUs (AMD EPYC).", "first guesses at the step's saddles with the learned potential PET-MAD and D3(BJ) (102 atoms): 475 s on 16 vCPUs (AMD EPYC).", "relaxations with a learned potential, and not DFT (96 atoms): 33 s on one shared H100.", "checks of the proposed structures with the learned potential PET-MAD and D3(BJ) (102 atoms): 80 s on 8 vCPUs (AMD EPYC).", "single points of a molecule or a capped cluster in HSE06-D3(BJ), ωB97M-V, r²SCAN+rVV10, in a triple-zeta basis, in PySCF, 7 runs (3 to 12 atoms): 12 to 74 s each on 8 vCPUs (AMD EPYC, Intel Xeon).", "CCSD(T) of a molecule or a capped cluster in a triple-zeta basis, with MP2 in a quadruple-zeta one, in PySCF, 4 runs (3 to 9 atoms): 6 to 94 s each on 8 vCPUs (AMD EPYC, Intel Xeon).", "CCSD(T) of a molecule or a capped cluster in a triple-zeta basis, with MP2 in a quadruple-zeta one, in PySCF, 3 runs (12 atoms): 133 to 158 s each on 16 vCPUs (AMD EPYC, Intel Xeon)."]}